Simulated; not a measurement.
{"formula": "Sr2Ir4GeAs3", "space_group": "P-4m2", "property": "plasma frequency and Fermi velocity", "method": {"name": "r²SCAN", "program": "The DFT code and BoltzTraP2 26.3.1", "known_error": "In our tests on 28 metals, its plasma frequencies missed the measured ones by 13% in the median and were mostly too high, most of all in the magnets Fe and FeSn, at 1.7 and 2.6 times the measured."}, "notes": ["BoltzTraP2 interpolated the bands from 276 irreducible k-points. The sums over the Fermi surface are at 300 K, without spin–orbit coupling. The plasma frequency is Drude's, unscreened. All electrons are taken to have one mean free path λ, which isn't calculated. Correlations that make electrons heavier are left out."], "values": {"plasma_frequency_eV": 3.57, "rms_fermi_velocity_1e5_m_per_s": 5.32, "resistivity_times_mean_free_path_1e-16_ohm_m2": 21.4, "lowest_plasma_frequency_eV": 1.91, "highest_plasma_frequency_eV": 4.16, "resistivity_times_mean_free_path_along_best_axis_1e-16_ohm_m2": 15.8, "resistivity_times_mean_free_path_along_worst_axis_1e-16_ohm_m2": 75.1}, "structure": {"cell": {"a": 4.273, "c": 10.215}, "sites": [["Sr", "2g", 0, 0.5, 0.2554], ["Ir", "1a", 0, 0, 0], ["Ir", "1b", 0.5, 0.5, 0], ["Ir", "2g", 0, 0.5, 0.6227], ["Ge", "1c", 0.5, 0.5, 0.5], ["As", "1d", 0, 0, 0.5], ["As", "2g", 0, 0.5, 0.8649]], "relaxed_in": "r²SCAN", "starting_structure": "a calculated one from the Alexandria database"}, "ground_state": {"method": "r²SCAN", "program": "dft", "energy_above_hull_meV_per_atom": 69, "magnetic_order": "none"}, "notes_on_the_results": {"notes": ["The plasma frequency is 4.16 eV in the ab plane and 1.91 along c, with a root mean square of 3.57. On their own k-mesh, these sums have 0.32 states per eV and atom at the Fermi level.", "The resistivity times λ is 15.8 × 10⁻¹⁶ Ω m² in the ab plane and 75.1 along c, with a harmonic mean of 21.4."]}, "run_times": {"this_property": ["r²SCAN single point with band energies (10 atoms, 256 k-points, bands at 50 k-points): 32 s on 4 vCPUs (AMD EPYC).", "r²SCAN single point with band energies, 4 runs (10 atoms, 256 k-points): from 14 s (bands at 126 k-points) to 33 s (bands at 320 k-points) on 16 vCPUs (AMD EPYC), summing to 1.7 min.", "BoltzTraP2, band interpolation and Boltzmann transport, 3 runs (10 atoms, 8 bands): from 5 s (50 irreducible k-points) to 6 s (276 irreducible k-points) on 4 vCPUs (AMD EPYC), summing to 16 s.", "Together these used 30 vCPU-minutes."]}}